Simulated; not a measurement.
{"formula": "C24H24MnN2O8", "space_group": "P-1", "property": "refractive index and optical absorption", "method": {"name": "r²SCAN+rVV10 by independent particles, moved to HSE06's gap, without excitons, local fields, phonons or spin–orbit coupling", "program": "dft", "known_error": "We have no test on magnets, and in our tests on 54 other crystals with direct gaps over 1.2 eV, it missed the refractive index measured below the gap by 3% on average."}, "notes": ["The onsets share the error of HSE06's gap. In our tests on eight chalcogenides of divalent manganese, HSE06 missed the measured gap by 0.3 eV on average, and was about 1 eV too narrow in the one oxide.", "Coordinates of k are in the reciprocal axes of the conventional cell.", "The remaining notes are on the crystal's structure and ground state.", "Without a U, the gap in r²SCAN+rVV10 of a compound with moments on an open d shell can be several times too narrow.", "r²SCAN+rVV10 can choose the wrong magnetic order, or give one to a crystal that really has none."], "caution": "Some of these results are doubtful; see the notes after them.", "structure": {"cell": {"a": 6.18, "b": 6.853, "c": 13.381, "alpha": 96.53, "beta": 96.31, "gamma": 112.64}, "sites": [["N", "2i", 0.1834, 0.1226, 0.1615], ["H", "2i", -0.0058, 0.6196, 0.3607], ["H", "2i", 0.013, 0.1097, 0.3899], ["H", "2i", 0.1427, 0.9567, 0.7922], ["H", "2i", 0.1096, 0.6686, 0.9222], ["H", "2i", 0.1621, 0.347, 0.9066], ["H", "2i", 0.157, 0.6849, 0.5437], ["H", "2i", 0.1516, 0.194, 0.5331], ["H", "2i", 0.2582, 0.7584, 0.0334], ["H", "2i", 0.2861, 0.7091, 0.69], ["H", "2i", 0.318, 0.2558, 0.7143], ["H", "2i", 0.3871, 0.2925, 0.916], ["H", "2i", 0.4741, 0.7904, 0.8683], ["Mn", "1a", 0, 0, 0], ["C", "2i", 0.0469, 0.0983, 0.2342], ["C", "2i", 0.1371, 0.1373, 0.3369], ["C", "2i", 0.1817, 0.6614, 0.3856], ["C", "2i", 0.2246, 0.6457, 0.2007], ["C", "2i", 0.2751, 0.699, 0.4883], ["C", "2i", 0.3269, 0.6799, 0.3115], ["C", "2i", 0.3391, 0.2311, 0.5544], ["C", "2i", 0.3818, 0.2064, 0.3699], ["C", "2i", 0.4183, 0.1916, 0.1916], ["C", "2i", 0.4317, 0.2661, 0.6571], ["C", "2i", 0.4776, 0.7652, 0.7068], ["C", "2i", 0.4825, 0.2461, 0.4791], ["O", "2i", -0.0007, 0.4429, 0.8238], ["O", "2i", 0.1968, 0.802, 0.9714], ["O", "2i", 0.2483, 0.2809, 0.9475], ["O", "2i", 0.3686, 0.7115, 0.1401]], "relaxed_in": "r²SCAN+rVV10", "starting_structure": "a measured one from the Crystallography Open Database"}, "values": {"refractive_index_at_long_wavelengths": 1.8, "electronic_permittivity": 3.24, "refractive_index_at_589_nm": 1.85, "refractive_index_at_589_nm_by_polarisation": {"at 7° from b": 1.53, "at 22° from a": 1.88, "at 22° from c": 2.11}, "birefringence_at_long_wavelengths": 0.496, "birefringence_at_589_nm": 0.579, "abbe_number": null, "onset_of_direct_absorption_at_1_per_μm_eV": 2.7, "onset_above_band_gap_eV": 0.09, "onset_of_direct_absorption_at_10_per_μm_eV": 4.29, "direct_absorption_at_589_nm_per_μm": 0, "efficiency_of_an_ideal_solar_cell_0.5_μm_thick_by_direct_absorption_percent": 3.9}, "ground_state": {"method": "r²SCAN+rVV10", "program": "dft", "energy_above_hull_meV_per_atom": 146, "magnetic_order": "ferromagnetic", "kind_of_order_is_decided_in_this_method": false}, "notes_on_the_results": {"notes": ["Every transition is moved up by 1.62 eV, which makes the least direct gap 2.70 eV, as in HSE06. The band gap in HSE06 is 2.61 eV, and without a phonon or the flip of a spin nothing is absorbed between the two.", "The transition across r²SCAN+rVV10's least direct gap, at the zone-boundary point k = (0.5, 0, −0.5), is weak: its Kane energy 2|p|²/m is 0.02 eV, as a mean over polarisations. The first transition at that point whose mean Kane energy is 1 eV or more lies 1.78 eV higher.", "Some polarisation reaches 1 per μm at 2.70 eV, and each has done so by 4.43 eV. But they don't all reach it at once until 5.31 eV.", "Up to 10 eV, the mean ε₂, smoothed by 0.1 eV, has peaks of 2.5 at 4.5 eV, 3.3 at 5.6 eV, 3.7 at 6.6 eV and 1.8 at 9.0 eV.", "The mean index rises by 0.0603 from 656 to 486 nm, for an Abbe number of 14.2, which doesn't count, since the crystal absorbs at or near those wavelengths.", "Sunlight (AM1.5G) offers 4.9 mA/cm² above the band gap of 2.61 eV, of which a film 500 nm thick on a mirror, with no reflection at its front, absorbs 1.9 by direct transitions. With only the radiative loss of a perfect absorber with that gap, a film's efficiency would be 3.9%. That is as uncertain as the absorption near the edge.", "The shift exceeds the gap that it corrects, so the strength of the absorption near the edge is uncertain. Where that absorption is strong, the index is uncertain too, even at long wavelengths. In a magnet one shift for all transitions is crude, and those within an ion's own shell, which colour many such crystals, are missing.", "The remaining notes are on the crystal's structure and ground state.", "Its volume ends 6% smaller than in the measured structure from which it began. The calculation leaves out thermal and zero-point expansion.", "The magnetic order is undecided, since the lowest states are too close to rank with confidence."]}, "run_times": {"this_property": ["HSE06 single point with band energies (59 atoms, 18 k-points, bands at 6 k-points, spin-polarised): 40 s on 32 vCPUs (AMD EPYC).", "r²SCAN+rVV10 single point with independent-particle optics (59 atoms, 96 k-points, 24-point k-mesh for the optics, 236 bands, k·p interpolation between the k-points, spin-polarised): 2.0 min on 16 vCPUs (Intel Xeon).", "r²SCAN+rVV10 single point with independent-particle optics (59 atoms, 96 k-points, 1 k-point for the optics, 75 empty bands, spin-polarised): 1.8 min on 16 vCPUs (AMD EPYC).", "Together these used 81 vCPU-minutes."]}}